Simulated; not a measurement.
{"formula": "Sc6MgFe2", "space_group": "Immm", "property": "electric field gradients and quadrupole couplings", "method": {"name": "r²SCAN", "program": "dft", "known_error": "In our tests on 74 crystals, none a known magnet or with a U, 83 quadrupole couplings lay typically 10% from the measured ones, but small ones can be far off, and in four salts with nearly degenerate d orbitals Fe's Mössbauer splittings were mostly 1.6 to 3 times too large."}, "notes": ["The gradients are for atoms at rest. Vzz is the tensor's principal value of largest size. A coupling is the size of eQVzz/h, for the isotope's tabulated quadrupole moment Q (Stone, IAEA, INDC(NDS)-0833, 2021). A site's number counts its element's sites in the structure's order.", "The gradients are those of the magnetic state, whose order, uneven filling of the orbitals or slight distortion can give a site a gradient or an asymmetry that the structure's symmetry forbids. Where it makes a site's atoms differ, the largest is given. An NQR line leaves out the hyperfine field of that order, which would split it.", "The remaining notes are on the crystal's structure and ground state.", "r²SCAN puts the magnetic metals Cr, Fe and Co too low in energy beside many of their compounds, so one that has been made can seem unstable, most of all where that element is among its competing phases.", "r²SCAN can give a metal moments that are too large, or that the real one lacks, and can choose the wrong order."], "caution": "The crystal's structure or ground state is in some doubt; see the notes after the results.", "values": {"sites": {"Sc1": {"Vzz_1e21_V_per_m2": 1.69, "asymmetry": 0.77, "Vzz_axis": "along a", "isotope": "45Sc", "quadrupole_coupling_size_MHz": 8.99, "highest_NQR_line_MHz": 1.8}, "Sc2": {"Vzz_1e21_V_per_m2": -1.53, "asymmetry": 0.36, "Vzz_axis": "at 60° to its shortest bond (to Fe)", "isotope": "45Sc", "quadrupole_coupling_size_MHz": 8.14, "highest_NQR_line_MHz": 1.72}, "Sc3": {"Vzz_1e21_V_per_m2": -2.97, "asymmetry": 0.21, "Vzz_axis": "towards a neighbouring Fe", "isotope": "45Sc", "quadrupole_coupling_size_MHz": 15.8, "highest_NQR_line_MHz": 3.37}, "Mg1": {"Vzz_1e21_V_per_m2": -0.49, "asymmetry": 0.7, "isotope": "25Mg", "quadrupole_coupling_size_MHz": 2.36, "highest_NQR_line_MHz": 0.656}, "Mg2": {"Vzz_1e21_V_per_m2": -0.6, "asymmetry": 0.7, "isotope": "25Mg", "quadrupole_coupling_size_MHz": 2.9, "highest_NQR_line_MHz": 0.805}, "Fe1": {"Vzz_1e21_V_per_m2": -5.54, "asymmetry": 0.75}, "Fe2": {"Vzz_1e21_V_per_m2": -2.54, "asymmetry": 0.2}}}, "structure": {"cell": {"a": 8.911, "b": 8.928, "c": 9.643}, "sites": [["Sc", "8l", 0, 0.2116, 0.2356], ["Sc", "8m", 0.295, 0, 0.31], ["Sc", "8n", 0.2861, 0.1884, 0], ["Mg", "2a", 0, 0, 0], ["Mg", "2c", 0.5, 0.5, 0], ["Fe", "4g", 0, 0.3719, 0], ["Fe", "4j", 0.5, 0, 0.114]], "relaxed_in": "r²SCAN", "starting_structure": "a calculated one from the Alexandria database"}, "ground_state": {"method": "r²SCAN", "program": "dft", "energy_above_hull_meV_per_atom": 73, "magnetic_order": "ferromagnetic"}, "notes_on_the_results": {"notes": ["At Mg1, Mg2, Fe1 and Fe2, a coarser mesh of k-points may change the gradient by up to a quarter, or by 0.04 × 10²¹ V/m² where it is small.", "The remaining notes are on the crystal's structure and ground state.", "The crystal's relaxation moved far from the starting structure."]}, "run_times": {"this_property": ["r²SCAN single point with electric field gradients, 2 runs (18 atoms, spin-polarised): 69 s (256 k-points) and 1.8 min (500 k-points) on 16 vCPUs (AMD EPYC)."]}}